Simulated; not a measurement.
{"formula": "NiPa2O6", "space_group": "Pnnm", "property": "magnetic ground state among collinear orders", "method": {"name": "r²SCAN+U (U = 2.4 eV on Ni)", "program": "dft", "known_error": "On oxides and halides with a U in our tests, it told rightly whether a magnet has a net moment or is an antiferromagnet in 158 of 184, missed measured ordered moments by 0.3 μB on average, and gave an order to 10 of 11 that really have none."}, "notes": ["The moments are spins alone, and a site's is that within a sphere whose radius is about 0.4 of its atom's shortest bond.", "A label such as O1 counts that element's sites, in the structure's order.", "The values with spin–orbit coupling rest on a further run, with no atom moved and the spins started along c. All the others leave it out.", "Few compounds of Pa have been made, so a missing competing phase is likelier than usual.", "In our tests on oxides of divalent Mn or Ni, the gap in r²SCAN with a U was mostly too narrow, by up to 1.8 eV.", "With spin–orbit coupling a gap in r²SCAN+U is usually too narrow, so it needn't be nearer the real one than the gap without."], "caution": "Some of these results are doubtful; see the notes after them.", "values": {"magnetic_order": "antiferromagnetic", "kind_of_order_is_decided_in_this_method": true, "net_moment_μB_per_formula_unit": 0.0, "site_moments_μB": {"Ni": [1.69, -1.69], "O1": [0.04, -0.04], "O2": [0.03, -0.03]}, "with_spin_orbit": {"sizes_of_spin_moments_μB": {"Ni": 1.69}}, "without_it_on_the_same_k_points": {"sizes_of_spin_moments_μB": {"Ni": 1.69}}, "list_of_orders": [{"order": "the ground state's order (spins opposed in all of the Ni–Ni pairs at 5.39 Å, none at 5.47 Å and half at 5.94 Å)", "energy_meV_per_magnetic_atom": -1.0}, {"order": "spins opposed in all of the Ni–Ni pairs at 5.39 Å, all at 5.47 Å and half at 5.94 Å", "energy_meV_per_magnetic_atom": -0.9}, {"order": "spins opposed in none of the Ni–Ni pairs at 5.39 Å, none at 5.47 Å and all at 5.94 Å", "energy_meV_per_magnetic_atom": -0.6}, {"order": "spins opposed in none of the Ni–Ni pairs at 5.39 Å, none at 5.47 Å and half at 5.94 Å", "energy_meV_per_magnetic_atom": -0.3}, {"order": "parallel spins", "energy_meV_per_magnetic_atom": 0}]}, "structure": {"cell": {"a": 5.391, "b": 5.474, "c": 9.049}, "sites": [["Ni", "2a", 0, 0, 0], ["Pa", "4f", 0, 0.5, 0.1941], ["O", "4g", 0.1763, 0.3347, 0], ["O", "8h", 0.2172, 0.8402, 0.1675]], "relaxed_in": "r²SCAN+U (U = 2.4 eV on Ni)", "starting_structure": "a calculated one from the Alexandria database"}, "ground_state": {"method": "r²SCAN+U", "program": "dft", "energy_above_hull_meV_per_atom": 84}, "notes_on_the_results": {"notes": ["By their coarse meshes of k-points, the list's energies can be several meV off.", "Spins are opposed in all of the Ni–Ni pairs at 5.39 Å and in none at 5.47 Å. The spins form (100) layers 2.7 Å apart, two up and two down.", "This is the lowest state found from seven collinear starts. The list's distances and energies, per Ni, are from rougher runs with fewer k-points, on the structure relaxed from parallel spins. With the full k-points, and relaxed only where that promised a gain, this state lies 1.0 meV per Ni below parallel spins. Relaxing this order promised next to no gain, so its structure is the one to which the parallel start relaxed. The list leaves out further states, from −0.2 up.", "The ground state's band edges weren't searched for again with spin–orbit coupling, so its gap with that may be too wide."]}}